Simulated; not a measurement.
{"material": "perovskite BaTiO₃ with 1 Zn for Ba in 8 formula units, stress-free", "wanted": "its permittivity, soft modes and gap, as a capacitor's dielectric", "series": ["perovskite BaTiO₃ with 1 M for Ba in 8 formula units, stress-free: M changes", "perovskite ATiO₃ with 1 Zn for A in 8 formula units, stress-free: A changes", "perovskite BaMO₃ with 1 Zn for Ba in 8 formula units, stress-free: M changes"], "method": "Plane-wave PAW DFT in VASP 6.6.1 (a patched build, r10), at 0 K and without spin, in a neutral periodic cell, Ba₇ZnTi₈O₂₄. It has a cutoff of 600 eV, mostly the GW potentials, a correction for Pulay stress, and 8 k-points, moved a quarter of a step off Γ. The learned potential PET-MAD searched for distortions from 34 shaken starts, and PBEsol relaxed its lowest minimum. Each functional relaxed the atoms and the lattice itself, and went on downhill wherever a vibration at Γ was unstable, alone or with a strain, whose stiffness was taken from the learned potential. So only distortions with this cell's period were tried. Force constants are by central differences: along all 117 directions in PBEsol, and along the soft and polar ones (16 in r²SCAN+rVV10 and 16 in the LDA) in the others, with PBEsol's between the rest. Optical permittivities and Born charges are by perturbation theory, which VASP doesn't have for meta-GGAs. So each permittivity that is labelled r²SCAN+rVV10 has that functional's structure and forces, but PBEsol's optical part and Born charges on that structure. For fields of 1 MV/cm, the atoms are relaxed at fixed strain under the field's forces on their zero-field Born charges, with the symmetry that the field leaves. Gaps are on a finer mesh through Γ. A hybrid's is for the r²SCAN+rVV10 structure, as PBEsol's gap there plus the hybrid's change from it on a coarse mesh. The dielectric-dependent hybrid is PBE0 with its share of exact exchange set to 1 over PBEsol's mean optical permittivity there. In r²SCAN+rVV10 the force on an atom of Zn has a numerical ripple as it crosses the real-space grid. That was measured by sliding the whole crystal rigidly, at one k-point, and taken off the force constants, though some of it remains in the structure and in the values in a field. ", "definitions": "Permittivities are relative and at fixed strain, for one domain with classical ions at 0 K, and have no part from moving walls, hopping defects or carriers. a, b and c are the conventional axes of the ideal perovskite structure, as this cell deforms them. Where it shears them, values along a, b and c are along the three perpendicular directions that lie nearest to them. A mean is a third of the trace. A numerical range is for every force constant being 0.1 eV/Å² stiffer or softer, and a permittivity is given as over a value where a direction that carries a dipole is too flat to resolve. The permittivity between two fields is the change in electric displacement over the change in field, each applied to the relaxed cell. An axis's soft mode is the lowest transverse vibration that gives at least a tenth of the ions' permittivity along it, or else the one that gives most. Where several give about a tenth, a slight change in the forces can change which that is. A negative frequency is an imaginary one. A polar distortion is one that allows a polarisation which the ions on their ideal sites wouldn't, and may be only a dopant's off-centring. Shifts are from the nearest ideal sites, less the anions' mean shift. Their polarisation has no part from the electrons, and includes that of the atoms that move around a dopant or vacancy, which isn't ferroelectricity. Space groups hold within 0.012 Å, and coordinations are Hoppe's effective ones. A cell's framework is the bonds of the cations on Ti's sites, up to 1.3 times each one's mean length. The cell counts as its phase while it keeps most of the ideal framework's bonds, gains few others, and keeps roughly its shape, so it may be tilted, distorted, or rebuilt around a dopant.", "known_errors": ["Against measurements, where the first method is judged by marks that were set beforehand. In these checks alone, a cell with any polar distortion counts as having a 1/ε of 0, since none of the measured crystals is ferroelectric.", "1/ε of titanates and KTaO₃ at room temperature, in r²SCAN+rVV10, PBEsol and the LDA: 5 values are off by a mean 46%, 61% and 32%, or with signs −43%, −61% and −12% (mark 20%). That misses. Scored again afterwards, with each polar cell's own permittivity: 5 values are off by a mean 36%, 42% and 32%, or with signs −33%, −41% and −12%.", "1/ε of rutile, titanates and BaZrO₃ under 50 K, in r²SCAN+rVV10, PBEsol and the LDA: 6 values are off by a mean 32%, 49% and 31%, or with signs −27%, −49% and −2.7% (mark 20%). That misses.", "1/ε between undoped oxides or their axes, in r²SCAN+rVV10, PBEsol and the LDA: 20 changes are off by 23%, 24% and 26% of their mean size (mark 50%); the sign is right in 20, 20 and 20 of 20 (mark 80%). That passes. Scored again afterwards, with each polar cell's own permittivity: 20 changes are off by 24%, 26% and 26% of their mean size; the sign is right in 20, 19 and 20 of 20.", "1/ε with doping or alloying, in rutile, perovskites and MgO, where Al in rutile has only a sign, in r²SCAN+rVV10, PBEsol and the LDA: 7 changes are off by 132%, 122% and 136% of their mean size (mark 50%); the sign is right in 8, 5 and 7 of 10 (mark 80%). That misses. Scored again afterwards, with each polar cell's own permittivity: 7 changes are off by 62%, 72% and 63% of their mean size; the sign is right in 8, 6 and 7 of 10.", "Whether a crystal, alloy or strained film is ferroelectric when cold, in r²SCAN+rVV10, PBEsol and the LDA: it's right in 17, 15 and 17 of 19 (mark 80%). That passes.", "SrTiO₃'s permittivity between ±1 MV/cm at room temperature, from a fit that is probably extrapolated, and which of two directions in rutile a field lowers more, in r²SCAN+rVV10, PBEsol and the LDA: 1 value is off by 39%, 54% and 17%, or with signs 39%, 54% and 17% (mark 30%); the sign is right in 1, 1 and 1 of 1 (mark 100%). That misses.", "Undoped oxides' soft modes at room temperature, in r²SCAN+rVV10, PBEsol and the LDA: 11 values are off by a mean 17%, 27% and 15%, or with signs −14%, −27% and −9% (mark 15%). That misses.", "Undoped oxides' lattice constants at room temperature, in r²SCAN+rVV10, PBEsol and the LDA: 12 values are off by a mean 0.2%, 0.3% and 1.2%, or with signs −0.2%, −0.3% and −1.2% (mark 0.5%). That passes.", "Undoped oxides' optical permittivity, which for the first method is PBEsol's on its structure, in r²SCAN+rVV10, PBEsol and the LDA: 7 values are off by a mean 15%, 16% and 15%, or with signs 15%, 16% and 15% (mark 10%). That misses.", "Undoped oxides' gaps, mostly optical ones, in HSE06, the dielectric-dependent hybrid, r²SCAN+rVV10, PBEsol and the LDA: 18 values are off by a mean 8%, 6%, 29%, 42% and 40%, or with signs −2.6%, 3.0%, −29%, −42% and −40% (mark 10%); 11 changes are off by 38%, 20%, 38%, 48% and 43% of their mean size (mark 50%); the sign is right in 10, 11, 10, 9 and 10 of 11 (mark 80%). That passes.", "A ferroelectric cell's permittivity is that of one frozen domain. So a dopant or strain that makes it more polar can lower it here, and yet raise it at room temperature, by bringing the Curie point nearer. No such permittivity has a check against measurements.", "A finer k-mesh moved a soft mode's force constant by up to 0.1 eV/Å² in rutile, anatase and SrTiO₃, which is about 3% of a permittivity of 100, and 30% of one of 1,000. Equivalent axes can differ by as much. Four cases were repeated whole on finer meshes, which moved their gaps by under 1%.", "In the first 63 repeats in Quantum ESPRESSO, with other potentials, PBEsol's 1/ε differed by a median 3%. Soft crystals differed more: KTaO₃'s permittivity was about 330 here and 2,500 there, and BaO's 109 and 75.", "A doped cell is one arrangement, and not an average over them. So the arrangement, and the cell's shape, can decide the sign of a change, and of a trend with the share.", "The learned potential slightly favours polar forms. Of the first 135 cells that were searched again from another seed, two ended lower, by 1 and 4 meV per formula unit. "], "doubts": ["Some of these results are doubtful; see the notes after them."], "static_permittivity_along_a_b_c": {"r²SCAN+rVV10": [17.7, 183, 183], "PBEsol": [19.3, 174, 174], "LDA": [22.5, 151, 151]}, "mean_static_permittivity": {"r²SCAN+rVV10": 128, "PBEsol": 123, "LDA": 108}, "optical_permittivity_along_a_b_c": {"PBEsol on the r²SCAN+rVV10 structure": [5.3, 6.08, 6.08], "PBEsol": [5.34, 6.08, 6.08], "LDA": [5.64, 6.25, 6.25]}, "along c (the most polarisable axis in PBEsol)": {"static_permittivity's_numerical_range": {"r²SCAN+rVV10": [168, 203], "PBEsol": [161, 190], "LDA": [143, 161]}, "permittivity_between_fields_of_±1_MV_per_cm": {"r²SCAN+rVV10": 114, "PBEsol": 118, "LDA": 113}, "polarisation_gained_in_each_field_uC_per_cm2": {"r²SCAN+rVV10": [10.03, 10.03], "PBEsol": [10.35, 10.35], "LDA": [9.9, 9.9]}, "energy_stored_in_each_field_J_per_cm3": {"r²SCAN+rVV10": [4.21, 4.21], "PBEsol": [4.43, 4.43], "LDA": [4.36, 4.36]}}, "soft_mode_along_a_b_c_per_cm": {"r²SCAN+rVV10": [171, 80, 80], "PBEsol": [161, 82, 82], "LDA": [173, 96, 96]}, "its_share_of_the_ions'_permittivity": {"r²SCAN+rVV10": [0.38, 0.52, 0.52], "PBEsol": [0.41, 0.38, 0.38], "LDA": [0.3, 0.28, 0.28]}, "the_cell's_lowest_and_highest_optical_vibration_per_cm": {"PBEsol": [82, 786]}, "gap_eV": {"r²SCAN+rVV10": 2.12, "PBEsol": 1.76, "LDA": 1.74, "HSE06": 3.3, "dielectric-dependent hybrid": 3.31}, "dielectric-dependent_hybrid's_share_of_exact_exchange": 0.172, "space_group": {"r²SCAN+rVV10": "P4mm, with a polar distortion", "PBEsol": "P4mm, with a polar distortion", "LDA": "P4mm, with a polar distortion"}, "a_b_c_A": {"r²SCAN+rVV10": [4.137, 3.943, 3.943], "PBEsol": [4.12, 3.934, 3.934], "LDA": [4.026, 3.911, 3.911]}, "angles_deg": {"r²SCAN+rVV10": [90.0, 90.0, 90.0], "PBEsol": [90.0, 90.0, 90.0], "LDA": [90.0, 90.0, 90.0]}, "volume_per_formula_unit_A3": {"r²SCAN+rVV10": 64.33, "PBEsol": 63.76, "LDA": 61.58}, "mean_polar_shift_of_Ti_along_a_b_c_A": {"r²SCAN+rVV10": [-0.235, 0.0, 0.0], "PBEsol": [-0.231, 0.0, 0.0], "LDA": [-0.188, 0.0, 0.0]}, "polarisation_of_the_ions'_shifts_by_formal_charges_uC_per_cm2": {"r²SCAN+rVV10": 38.4, "PBEsol": 38.7, "LDA": 33.6}, "mean_angle_at_the_anions_that_join_octahedra_deg": {"r²SCAN+rVV10": 170.9, "PBEsol": 170.9, "LDA": 172.0}, "what_explains_them_in_r²SCAN+rVV10": {"by_element": {"Ba": {"mean_bond_A": 2.822, "shortest_bond_A": 2.702, "coordination": 11.5, "largest_shift_A": 0.27, "mean_PBEsol_born_charge_along_a_b_c_e": [2.89, 2.74, 2.74]}, "Zn": {"mean_bond_A": 2.051, "shortest_bond_A": 2.051, "coordination": 4.0, "largest_shift_A": 1.25, "mean_PBEsol_born_charge_along_a_b_c_e": [1.74, 2.52, 2.52]}, "Ti": {"mean_bond_A": 1.937, "shortest_bond_A": 1.789, "coordination": 5.0, "largest_shift_A": 0.29, "mean_PBEsol_born_charge_along_a_b_c_e": [5.08, 6.61, 6.61]}, "O": {"largest_shift_A": 0.09, "mean_PBEsol_born_charge_along_a_b_c_e": [-2.61, -3.11, -3.11]}}, "framework's_bonds": {"ideal": 48, "lost": 0, "new": 0}, "valence_edge": {"over_the_mean_potential_at_the_oxygen_cores_eV": 122.45, "elements'_shares": {"O": 0.99}}, "conduction_edge": {"over_the_mean_potential_at_the_oxygen_cores_eV": 124.57, "elements'_shares": {"Ti": 0.97}}}, "changes": {"from": "perovskite BaTiO₃, stress-free", "1000 over the mean static permittivity": {"r²SCAN+rVV10": -12.7, "PBEsol": -9.7, "LDA": -2.0, "methods_agree_on_the_sign": "yes"}, "the permittivity between fields of ±1 MV/cm along the most polarisable axis": {"r²SCAN+rVV10": 60.6, "PBEsol": 51.6, "LDA": -146.0, "methods_agree_on_the_sign": "no"}, "the gap, in eV": {"r²SCAN+rVV10": -0.63, "PBEsol": -0.56, "LDA": -0.39, "HSE06": -0.57, "dielectric-dependent hybrid": -0.57, "methods_agree_on_the_sign": "yes"}}, "r²SCAN+rVV10_structure": {"cell_A": [[8.275, 0.0, 0.0], [0.0, 7.886, 0.0], [0.0, 0.0, 7.886]], "fractional_positions": {"Ba": "0.9992 0.0000 0.0000; 0.0032 0.5000 0.0000; 0.9992 0.5000 0.5000; 0.4917 0.0000 0.0000; 0.4799 0.0000 0.5000; 0.4862 0.5000 0.0000; 0.4917 0.5000 0.5000", "Zn": "0.8624 0.0000 0.5000", "Ti": "0.2285 0.2460 0.2540; 0.2285 0.2460 0.7460; 0.2285 0.7540 0.2540; 0.2285 0.7540 0.7460; 0.7405 0.2531 0.2469; 0.7405 0.2531 0.7531; 0.7405 0.7469 0.2469; 0.7405 0.7469 0.7531", "O": "0.2554 0.2496 0.0000; 0.0124 0.2516 0.2484; 0.2602 0.0000 0.2466; 0.2602 0.2534 0.5000; 0.0124 0.2516 0.7516; 0.2602 0.0000 0.7534; 0.2554 0.7504 0.0000; 0.0124 0.7484 0.2484; 0.2554 0.5000 0.2504; 0.2602 0.7466 0.5000; 0.0124 0.7484 0.7516; 0.2554 0.5000 0.7496; 0.7589 0.2468 0.0000; 0.5228 0.2491 0.2509; 0.7679 0.0000 0.2595; 0.7679 0.2405 0.5000; 0.5228 0.2491 0.7491; 0.7679 0.0000 0.7405; 0.7589 0.7532 0.0000; 0.5228 0.7509 0.2509; 0.7589 0.5000 0.2532; 0.7679 0.7595 0.5000; 0.5228 0.7509 0.7491; 0.7589 0.5000 0.7468"}}, "notes_on_the_results": {"doubts": ["In r²SCAN+rVV10, PBEsol and the LDA the cell is polar, so its permittivity may be a frozen ferroelectric's, and far from that at room temperature."]}, "run_times": ["a search with the learned potential PET-MAD (40 atoms): 266 s on 16 vCPUs (Intel Xeon).", "PBEsol relaxation in VASP, 2 runs (40 atoms): 377 to 949 s each on 32 vCPUs (AMD EPYC, Intel Xeon).", "PBEsol forces on displaced atoms in VASP, 3 runs (40 atoms): 1,407 to 1,902 s each on 32 vCPUs (AMD EPYC, Intel Xeon).", "r²SCAN+rVV10 relaxation in VASP (40 atoms): 2,509 s on 32 vCPUs (Intel Xeon).", "PBEsol permittivity and Born charges by perturbation theory in VASP, 2 runs (40 atoms): 2,317 to 2,510 s each on 32 vCPUs (Intel Xeon).", "r²SCAN+rVV10 forces on displaced atoms in VASP, 2 runs (40 atoms): 1,053 to 1,500 s each on 32 vCPUs (AMD EPYC, Intel Xeon).", "r²SCAN+rVV10 forces on a crystal that slides across the grid in VASP (40 atoms): 814 s on 16 vCPUs (AMD EPYC).", "r²SCAN+rVV10 relaxation under constant forces in VASP, 2 runs (40 atoms): 1,149 to 2,323 s each on 32 vCPUs (AMD EPYC).", "r²SCAN+rVV10 levels on a fine mesh in VASP (40 atoms): 646 s on 32 vCPUs (AMD EPYC).", "PBEsol relaxation under constant forces in VASP (40 atoms): 761 s on 32 vCPUs (AMD EPYC).", "PBEsol levels on a fine mesh in VASP, 2 runs (40 atoms): 643 to 658 s each on 32 vCPUs (AMD EPYC).", "LDA relaxation in VASP (40 atoms): 690 s on 32 vCPUs (AMD EPYC).", "LDA forces on displaced atoms in VASP (40 atoms): 1,175 s on 32 vCPUs (AMD EPYC).", "LDA permittivity and Born charges by perturbation theory in VASP (40 atoms): 1,591 s on 32 vCPUs (AMD EPYC).", "LDA relaxation under constant forces in VASP (40 atoms): 682 s on 32 vCPUs (AMD EPYC).", "LDA levels on a fine mesh in VASP (40 atoms): 820 s on 32 vCPUs (AMD EPYC).", "HSE06 single point in VASP (40 atoms): 834 s on 32 vCPUs (AMD EPYC).", "dielectric-dependent hybrid single point in VASP (40 atoms): 714 s on 32 vCPUs (Intel Xeon)."]}